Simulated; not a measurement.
{"formula": "C22H42Si2", "space_group": "P-1", "property": "electric field gradients and quadrupole couplings", "method": {"name": "r²SCAN+rVV10", "program": "dft", "known_error": "In our tests on 74 crystals, 83 quadrupole couplings of various elements lay typically 10% from the measured ones, and within 25% four times in five, though small ones can be far off."}, "notes": ["The gradients are for atoms at rest. Vzz is the tensor's principal value of largest size. A coupling is the size of eQVzz/h, for the isotope's tabulated quadrupole moment Q (Stone, IAEA, INDC(NDS)-0833, 2021). A site's number counts its element's sites in the structure's order.", "Our tests had no ²H. Where water or a CH₃, NH₃ or NH₄ group turns, a measured coupling is an average, and can be far smaller.", "The remaining notes are on the crystal's structure and ground state.", "In a crystal of molecules, the gap in r²SCAN+rVV10 was typically 35 to 45% narrower than by G₀W₀ in our tests."], "structure": {"cell": {"a": 6.917, "b": 7.878, "c": 10.346, "alpha": 90.77, "beta": 83.16, "gamma": 80.17}, "sites": [["Si", "2i", 0.2508, 0.2206, 0.2304], ["C", "2i", 0.0149, 0.7299, 0.8038], ["C", "2i", 0.0283, 0.7551, 0.9492], ["C", "2i", 0.1134, 0.5477, 0.7549], ["C", "2i", 0.1269, 0.2049, 0.4999], ["C", "2i", 0.2404, 0.8598, 0.2427], ["C", "2i", 0.2635, 0.2913, 0.4042], ["C", "2i", 0.3617, 0.9895, 0.1801], ["C", "2i", 0.3831, 0.3567, 0.1213], ["C", "2i", 0.4201, 0.0609, 0.8004], ["C", "2i", 0.458, 0.4489, 0.0428], ["C", "2i", 0.4713, 0.2716, 0.4453], ["H", "2i", -0.0245, 0.2237, 0.4753], ["H", "2i", 0.027, 0.4517, 0.7941], ["H", "2i", 0.0485, 0.1185, 0.0122], ["H", "2i", 0.0387, 0.3415, -0.0048], ["H", "2i", 0.0928, 0.8228, 0.75], ["H", "2i", 0.0854, 0.8885, 0.2256], ["H", "2i", 0.1291, 0.5344, 0.6487], ["H", "2i", 0.121, 0.2564, 0.5991], ["H", "2i", 0.1822, 0.7412, 0.9682], ["H", "2i", 0.1789, 0.0659, 0.5015], ["H", "2i", 0.203, 0.4302, 0.4067], ["H", "2i", 0.2611, 0.5145, 0.7853], ["H", "2i", 0.2443, 0.8577, 0.3479], ["H", "2i", 0.3005, 0.7293, 0.2034], ["H", "2i", 0.3532, 0.9844, 0.0747], ["H", "2i", 0.3315, 0.967, 0.8402], ["H", "2i", 0.3573, 0.1863, 0.8482], ["H", "2i", 0.4027, 0.0719, 0.6971], ["H", "2i", 0.4284, 0.6709, 0.6236], ["H", "2i", 0.4671, 0.3336, 0.5413], ["H", "2i", 0.4644, 0.8641, 0.5476]], "relaxed_in": "r²SCAN+rVV10", "starting_structure": "a measured one from the Crystallography Open Database"}, "values": {"sites": {"Si": {"Vzz_1e21_V_per_m2": 4.16, "asymmetry": 0.11}, "C1": {"Vzz_1e21_V_per_m2": -1.25, "asymmetry": 0.27}, "C2": {"Vzz_1e21_V_per_m2": 0.7, "asymmetry": 0.21}, "C3": {"Vzz_1e21_V_per_m2": 0.59, "asymmetry": 0.27}, "C4": {"Vzz_1e21_V_per_m2": 0.58, "asymmetry": 0.4}, "C5": {"Vzz_1e21_V_per_m2": 0.65, "asymmetry": 0.36}, "C6": {"Vzz_1e21_V_per_m2": -1.22, "asymmetry": 0.33}, "C7": {"Vzz_1e21_V_per_m2": -1.12, "asymmetry": 0.4}, "C8": {"Vzz_1e21_V_per_m2": -3.69, "asymmetry": 0.02}, "C9": {"Vzz_1e21_V_per_m2": 0.65, "asymmetry": 0.27}, "C10": {"Vzz_1e21_V_per_m2": -2.22, "asymmetry": 0.01}, "C11": {"Vzz_1e21_V_per_m2": 0.64, "asymmetry": 0.26}, "H1": {"Vzz_1e21_V_per_m2": 2.8, "asymmetry": 0.03, "Vzz_axis": "towards a neighbouring C", "isotope": "2H", "quadrupole_coupling_size_MHz": 0.193, "highest_NQR_line_MHz": 0.147}, "H2": {"Vzz_1e21_V_per_m2": 2.75, "asymmetry": 0.02, "Vzz_axis": "towards a neighbouring C", "isotope": "2H", "quadrupole_coupling_size_MHz": 0.19, "highest_NQR_line_MHz": 0.144}, "H3": {"Vzz_1e21_V_per_m2": 2.82, "asymmetry": 0.03, "Vzz_axis": "towards a neighbouring C", "isotope": "2H", "quadrupole_coupling_size_MHz": 0.195, "highest_NQR_line_MHz": 0.148}, "H4": {"Vzz_1e21_V_per_m2": 2.79, "asymmetry": 0.03, "Vzz_axis": "towards a neighbouring C", "isotope": "2H", "quadrupole_coupling_size_MHz": 0.193, "highest_NQR_line_MHz": 0.146}, "H5": {"Vzz_1e21_V_per_m2": 2.71, "asymmetry": 0.04, "Vzz_axis": "towards a neighbouring C", "isotope": "2H", "quadrupole_coupling_size_MHz": 0.187, "highest_NQR_line_MHz": 0.142}, "H6": {"Vzz_1e21_V_per_m2": 2.8, "asymmetry": 0.03, "Vzz_axis": "towards a neighbouring C", "isotope": "2H", "quadrupole_coupling_size_MHz": 0.193, "highest_NQR_line_MHz": 0.147}, "H7": {"Vzz_1e21_V_per_m2": 2.81, "asymmetry": 0.03, "Vzz_axis": "towards a neighbouring C", "isotope": "2H", "quadrupole_coupling_size_MHz": 0.194, "highest_NQR_line_MHz": 0.147}, "H8": {"Vzz_1e21_V_per_m2": 2.78, "asymmetry": 0.02, "Vzz_axis": "towards a neighbouring C", "isotope": "2H", "quadrupole_coupling_size_MHz": 0.192, "highest_NQR_line_MHz": 0.145}, "H9": {"Vzz_1e21_V_per_m2": 2.77, "asymmetry": 0.02, "Vzz_axis": "towards a neighbouring C", "isotope": "2H", "quadrupole_coupling_size_MHz": 0.191, "highest_NQR_line_MHz": 0.145}, "H10": {"Vzz_1e21_V_per_m2": 2.81, "asymmetry": 0.02, "Vzz_axis": "towards a neighbouring C", "isotope": "2H", "quadrupole_coupling_size_MHz": 0.194, "highest_NQR_line_MHz": 0.147}, "H11": {"Vzz_1e21_V_per_m2": 2.67, "asymmetry": 0.03, "Vzz_axis": "towards a neighbouring C", "isotope": "2H", "quadrupole_coupling_size_MHz": 0.185, "highest_NQR_line_MHz": 0.14}, "H12": {"Vzz_1e21_V_per_m2": 2.74, "asymmetry": 0.02, "Vzz_axis": "towards a neighbouring C", "isotope": "2H", "quadrupole_coupling_size_MHz": 0.189, "highest_NQR_line_MHz": 0.143}, "H13": {"Vzz_1e21_V_per_m2": 2.83, "asymmetry": 0.03, "Vzz_axis": "along c (towards a neighbouring C)", "isotope": "2H", "quadrupole_coupling_size_MHz": 0.195, "highest_NQR_line_MHz": 0.148}, "H14": {"Vzz_1e21_V_per_m2": 2.74, "asymmetry": 0.02, "Vzz_axis": "towards a neighbouring C", "isotope": "2H", "quadrupole_coupling_size_MHz": 0.19, "highest_NQR_line_MHz": 0.143}, "H15": {"Vzz_1e21_V_per_m2": 2.69, "asymmetry": 0.04, "Vzz_axis": "along c (towards a neighbouring C)", "isotope": "2H", "quadrupole_coupling_size_MHz": 0.186, "highest_NQR_line_MHz": 0.141}, "H16": {"Vzz_1e21_V_per_m2": 2.78, "asymmetry": 0.02, "Vzz_axis": "towards a neighbouring C", "isotope": "2H", "quadrupole_coupling_size_MHz": 0.192, "highest_NQR_line_MHz": 0.145}, "H17": {"Vzz_1e21_V_per_m2": 2.75, "asymmetry": 0.02, "Vzz_axis": "towards a neighbouring C", "isotope": "2H", "quadrupole_coupling_size_MHz": 0.19, "highest_NQR_line_MHz": 0.144}, "H18": {"Vzz_1e21_V_per_m2": 2.82, "asymmetry": 0.03, "Vzz_axis": "towards a neighbouring C", "isotope": "2H", "quadrupole_coupling_size_MHz": 0.195, "highest_NQR_line_MHz": 0.148}, "H19": {"Vzz_1e21_V_per_m2": 2.8, "asymmetry": 0.02, "Vzz_axis": "towards a neighbouring C", "isotope": "2H", "quadrupole_coupling_size_MHz": 0.193, "highest_NQR_line_MHz": 0.146}, "H20": {"Vzz_1e21_V_per_m2": 2.75, "asymmetry": 0.03, "Vzz_axis": "towards a neighbouring C", "isotope": "2H", "quadrupole_coupling_size_MHz": 0.19, "highest_NQR_line_MHz": 0.144}, "H21": {"Vzz_1e21_V_per_m2": 2.82, "asymmetry": 0.03, "Vzz_axis": "towards a neighbouring C", "isotope": "2H", "quadrupole_coupling_size_MHz": 0.195, "highest_NQR_line_MHz": 0.147}}}, "ground_state": {"method": "r²SCAN+rVV10", "program": "dft", "energy_above_hull_meV_per_atom": 116, "magnetic_order": "none"}, "notes_on_the_results": {"notes": ["The remaining notes are on the crystal's structure and ground state.", "Its volume ends 6% smaller than in the measured structure from which it began. The calculation leaves out thermal and zero-point expansion."]}, "run_times": {"this_property": ["r²SCAN+rVV10 single point with electric field gradients (66 atoms, 80 k-points): 21 s on 16 vCPUs (AMD EPYC)."]}}